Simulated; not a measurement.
{"formula": "Ge3N4", "space_group": "P31c", "property": "self-trapping of a carrier as a small polaron", "of": {"carrier": "electron"}, "method": {"name": "r²SCAN supercell at one k-point, searched from several distortions in PBEsol, with the carrier's self-interaction avoided by taking its energy from an orbital of the distorted, neutral cell and its forces from a run with a twentieth of it", "program": "VASP 6.6.1, with our DFT code for the permittivities", "known_error": "In 34 cases in oxides and halides, of which only three were free holes, it agreed with measurement on whether a carrier traps itself."}, "notes": ["A starting distortion around a single atom was calculated for Ge, and for no other element.", "Only a few of the crystal's bonds and sites were distorted, so a trap elsewhere isn't ruled out.", "The remaining notes are on the crystal's structure and ground state.", "The gap in r²SCAN is typically 20 to 30% too narrow, by our tests."], "structure": {"cell": {"a": 8.215, "c": 5.94}, "sites": [["Ge", "6c", 0.0823, 0.5115, 0], ["Ge", "6c", 0.0859, 0.8326, 0.2963], ["N", "2a", 0, 0, 0.2972], ["N", "2b", "1/3", "2/3", 0.9391], ["N", "6c", 0.0032, 0.6835, 0.0428], ["N", "6c", 0.0447, 0.3884, 0.2722]], "relaxed_in": "r²SCAN", "starting_structure": "a calculated one from the Materials Project"}, "values": {"trapping_energy_eV": 0.0}, "ground_state": {"method": "r²SCAN", "program": "our DFT code", "energy_above_hull_meV_per_atom": 0, "magnetic_order": "none"}, "notes_on_the_results": {"notes": ["The supercell has 84 atoms, and its images lie 10.1 Å apart. In that cell, at one mean-value k-point, away from Γ, VASP relaxed three starting distortions with PBEsol, in which none bound the electron, and then the likeliest of them with r²SCAN. In r²SCAN, at that k-point, the undistorted cell's lowest empty orbital is 60% on N and 40% on Ge, counting only what lies within spheres about the atoms, which would miss much of it if it is s-like.", "No self-trapped electron was found. From the likeliest starting structure it spread too far to count as localised in both functionals, even when the forces that it exerts on the atoms were artificially increased. So the trapping energy is given as 0. A large polaron, wider than the cell, isn't ruled out."]}, "run_times": {"this_property": ["Our DFT code, r²SCAN single point (28 atoms, 36 k-points): 20 s on 4 vCPUs (AMD EPYC).", "Our DFT code, r²SCAN DFPT Γ-point phonons, permittivity and Born charges with their ground state (28 atoms, 80 k-points, further k-points of its own for the field's response): 2.8 min on 16 vCPUs (AMD EPYC).", "pydefect, finite-size charge corrections, 2 runs: 3 s each on 4 vCPUs (AMD EPYC)."]}}